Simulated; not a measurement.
{"formula": "Ag2HgSiTeSe3", "space_group": "Cm", "property": "surface energy and band edges", "of": {"face": "(0 0 1)", "terminations": ["half a plane of Ag, with 2 Se at 1.51 Å beneath it as cut", "half a plane of Ag, with Te at 1.45 Å beneath it as cut"]}, "method": {"name": "r²SCAN+rVV10 on a slab", "program": "dft"}, "notes": ["The cut leaves half of one plane on each side, and a face that ends in a whole plane can have very different values.", "The cut breaks 8.5 Ag–Se (2.59 to 2.67 Å) and 2.8 Ag–Te (2.81 Å) bonds per nm², for the two new faces together.", "The slab's two sides differ, so its energy and stress are their means, and any pair of numbers is in the order of the terminations.", "The slab is bare and stoichiometric. A learned potential (PET-OMat) chose its cut.", "The values leave out spin–orbit coupling.", "The remaining notes are on the crystal's structure and ground state.", "r²SCAN+rVV10 puts Cu's and Ag's filled d levels too high, so such a compound's gap is typically 0.6 to 1.1 eV too narrow, and can close."], "caution": "Some of these results are doubtful; see the notes after them.", "structure": {"cell": {"a": 8.509, "b": 8.251, "c": 7.282, "beta": 124.3}, "sites": [["Ag", "4b", 0, 0.2202, 0], ["Hg", "2a", 0.4348, 0, 0.4897], ["Si", "2a", 0.9454, 0, 0.4789], ["Te", "2a", 0.3035, 0, 0.7594], ["Se", "2a", 0.828, 0, 0.6915], ["Se", "4b", 0.3619, 0.2784, 0.2511]], "relaxed_in": "r²SCAN+rVV10", "starting_structure": "a calculated one from the Open Quantum Materials Database", "slab": {"atoms": 32, "thickness_A": 24.1, "surface_cell": {"a": 5.93, "b": 5.93, "gamma": 91.8}}}, "values": {"mean_surface_energy_J_per_m2": null, "ionisation_energy_eV": null, "electron_affinity_eV": null}, "ground_state": {"method": "r²SCAN+rVV10", "program": "dft", "energy_above_hull_meV_per_atom": 51, "magnetic_order": "none"}, "notes_on_the_results": {"notes": ["As cut, the slab seems to have an electric field inside, from a polar cut or from charge that passes between its sides, and it wasn't relaxed. Another termination of this face needn't have one. Such a field tilts a slab's levels, and makes its energy depend on its thickness. So its figures are unreliable, and none is given as a value.", "The remaining notes are on the crystal's structure and ground state.", "The crystal's relaxation moved far from the starting structure."], "on_the_method": {"known_error": "None applies, since it gives no value."}}, "run_times": {"this_property": ["The learned potential PET-OMat, first guess at the structure, which DFT may not use (8 atoms): 10 s on 4 vCPUs (AMD EPYC).", "The learned potential PET-OMat, screening and relaxations of candidate slabs, 4 runs (at most 128 atoms): from 88 s (1 face) to 6.7 min (13 faces) on 16 vCPUs (AMD EPYC), summing to 12 min.", "r²SCAN+rVV10 single point, 26 runs: from 21 s (16 atoms, 84 k-points) to 4.1 min (64 atoms, 40 k-points, cell with vacuum) on 16 vCPUs, summing to 43 min.", "r²SCAN+rVV10 single point, 2 runs (8 atoms): 20 s (150 k-points) and 37 s (165 k-points) on 4 vCPUs (AMD EPYC).", "r²SCAN+rVV10 relaxation in a fixed cell, 7 runs (8 k-points, cell with vacuum): from 50 s (32 atoms, 8 steps) to 4.7 min (64 atoms, 14 steps) on 16 vCPUs (AMD EPYC), summing to 16 min.", "r²SCAN+rVV10 single point with band energies, 3 runs (cell with vacuum): from 1.9 min (48 atoms, 15 k-points, bands at 22 k-points) to 3.5 min (64 atoms, 12 k-points, bands at 17 k-points) on 16 vCPUs (AMD EPYC), summing to 8.8 min.", "r²SCAN+rVV10 single point with band energies, 2 runs (8 atoms, bands at 1 k-point): 12 s (75 k-points) and 17 s (100 k-points) on 4 vCPUs (AMD EPYC).", "HSE06 single point with band energies, 2 runs (8 atoms, 75 k-points, bands at 5 k-points): 33 to 56 s each on 16 vCPUs.", "HSE06 single point (8 atoms, 75 k-points): 77 s on 16 vCPUs (Intel Xeon).", "Together these used 22 vCPU-hours.", "These runs were for 7 cuts of its faces together."]}}